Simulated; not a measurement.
{"formula": "Tl4Ce3InSe8", "space_group": "R-3m", "property": "relaxed structure and formation energy", "method": {"name": "r²SCAN+rVV10", "program": "our DFT code", "known_error": "On compounds with a large volume per atom in our tests, it missed measured formation enthalpies by 0.06 eV per atom and volumes by 1.7% on average. Its competing phases and elements may have used any of our builds. Put on one zero, their energies agreed within 0.13 meV per atom in nine of ten, but about one magnetic run in fifty ended in another state."}, "notes": ["A learned potential took the relaxation's first steps, and DFT finished it. No distortion of lower symmetry was looked for, except any that an order of spins or orbitals brings, so the crystal may be unstable against one.", "The values with spin–orbit coupling rest on a further run, with no atom moved and the spins started along c. All the others leave it out. In our tests on six compounds, our DFT code and VASP differed by 0.01 eV per atom on average in the coupling's effect on the formation energy.", "The hull is built from a list of measured and predicted phases of these elements, in the same method. Most of those were relaxed by a learned potential and then loosely by DFT, which in a few left the potential's cell as it was.", "Without spin–orbit coupling, which lowers free atoms of Tl, Pb, Bi and Po, the cohesive energy is too high.", "The states at the Fermi level are averaged over about 0.1 eV.", "A label such as Tl1 counts that element's sites, in the structure's order.", "The formation energy is relative to hcp Tl, fcc Ce, fcc In and trigonal Se.", "Our list of phases has no other structure of this formula, so none was compared.", "r²SCAN leaves the 4f electron of trivalent Ce at the Fermi level, which can make an insulator a metal. A partly filled 4f shell has several states in r²SCAN, and a calculation can end in one that is up to 0.1 eV per atom above the lowest.", "r²SCAN+rVV10 can give a metal moments that are too large, or that the real one lacks, and can choose the wrong order.", "The moment on Ce is the spin alone, without the orbital moment, which opposes the spin and is usually larger."], "caution": "Some of these results are doubtful; see the notes after them.", "values": {"formation_energy_eV_per_atom": -1.312, "energy_above_hull_meV_per_atom": 37, "cohesive_energy_eV_per_atom": 4.23, "band_gap_eV": 0.0, "states_at_fermi_level_per_eV_per_atom": 0.33, "unenhanced_sommerfeld_coefficient_mJ_per_K2_per_mol_of_atoms": 0.77, "density_g_per_cm3": 6.87, "volume_Å3_per_atom": 29.98, "magnetic_order": "antiferromagnetic", "kind_of_order_is_decided_in_this_method": false, "net_moment_μB_per_formula_unit": 0.0, "formation_energy_with_spin_orbit_eV_per_atom": -1.274, "band_gap_with_spin_orbit_eV": 0.0, "states_at_fermi_level_with_spin_orbit_per_eV_per_atom": 0.33, "dimensions_of_bonding": 3, "is_polar": false, "nearest_neighbours_Å": {"In–Se": 2.85, "Ce–Se": 2.95, "Tl–Se": 3.28}, "neighbours": {"Tl1": "6 Se at 3.38 Å [TlSe₆ octahedron, angles 81 to 99°]", "Tl2": "6 Se (4 at 3.28 and 2 at 3.29 Å) [TlSe₆ octahedron, angles 77 to 103°]", "Ce": "6 Se (2 at 2.95 and 4 at 2.97 Å) [CeSe₆ octahedron, angles 84 to 96°]", "In": "6 Se at 2.85 Å [InSe₆ octahedron]", "Se1": "3 Ce at 2.95 Å and 3 Tl at 3.29 Å", "Se2": "1 In at 2.85 Å, 2 Ce at 2.97 Å and 3 Tl (2 at 3.28 and 1 at 3.38 Å)"}, "lowest_mixture_of_other_formulas": [{"formula": "TlCeSe2", "space_group": "R-3m", "share_of_atoms": 0.75, "formation_energy_eV_per_atom": -1.577, "structure_is_by_analogy": true}, {"formula": "TlInSe2", "space_group": "I4/mcm", "share_of_atoms": 0.25, "formation_energy_eV_per_atom": -0.666, "structure_is_from": "the Materials Project"}], "energy_above_that_mixture_meV_per_atom": 37}, "structure": {"cell": {"a": 8.51, "c": 22.943}, "sites": [["Tl", "3a", 0, 0, 0], ["Tl", "9e", 0.5, 0, 0], ["Ce", "9d", 0.5, 0, 0.5], ["In", "3b", 0, 0, 0.5], ["Se", "6c", 0, 0, 0.2381], ["Se", "18h", 0.1729, 0.8271, 0.097]], "relaxed_in": "r²SCAN+rVV10", "before_relaxation": {"source": "a calculated one from the Alexandria database", "space_group": "R-3m", "cell": {"a": 8.652, "c": 22.967}, "sites": [["Tl", "3a", 0, 0, 0], ["Tl", "9e", 0.5, 0, 0], ["Ce", "9d", 0.5, 0, 0.5], ["In", "3b", 0, 0, 0.5], ["Se", "6c", 0, 0, 0.2363], ["Se", "18h", 0.1653, 0.8347, 0.0982]]}}, "notes_on_the_results": {"notes": ["Through its 6 Se, Tl1 shares edges with 6 Tl and 6 Ce, and corners with 6 In. Through its 6 Se, Tl2 shares edges with 6 Tl, 4 Ce and 2 In, and corners with 6 Ce. Through its 6 Se, Ce shares edges with 6 Tl, 4 Ce and 2 In, and corners with 6 Tl. Through its 6 Se, In shares edges with 6 Tl and 6 Ce, and corners with 6 Tl.", "The magnetic order is undecided, since the lowest states are too close to rank with confidence.", "Any gap is under 0.05 eV, as the valence and conduction bands touch or nearly do."]}, "run_times": {"relaxation_and_ground_state": ["The learned potential PET-MAD, first guess at the structure, which DFT may not use (16 atoms): 8 s on 4 vCPUs (Intel Xeon).", "Our DFT code, r²SCAN+rVV10 single point (16 atoms, 25 k-points, spin-polarised): 2.1 min on 4 vCPUs (Intel Xeon).", "Our DFT code, r²SCAN+rVV10 single point, 2 runs (spin-polarised, light settings): 5.7 min (16 atoms, 4×4×4 k-mesh) and 20 min (32 atoms, 32 k-points) on 16 vCPUs (Intel Xeon).", "Our DFT code, r²SCAN+rVV10 relaxation, 2 runs (16 atoms, spin-polarised): 34 s (108 k-points, 7 steps) and 96 s (8×8×8 k-mesh, 2 steps) on 16 vCPUs.", "Our DFT code, r²SCAN+rVV10 single point (16 atoms, 4×4×4 k-mesh, light settings): 12 s on 4 vCPUs (Intel Xeon).", "Our DFT code, r²SCAN+rVV10 single point, 2 runs (spin-polarised, light settings): 32 s (16 atoms, 4×4×4 k-mesh) and 98 s (32 atoms, 32 k-points) on 16 vCPUs (Intel Xeon).", "Our DFT code, r²SCAN+rVV10 relaxation, with its SCF unconverged (16 atoms, 448 k-points, spin-polarised): 18 min on 16 vCPUs (Intel Xeon).", "Our DFT code, r²SCAN+rVV10 relaxation (16 atoms, 448 k-points, spin-polarised, 2 steps): 12 min on 32 vCPUs (Intel Xeon).", "Our DFT code, r²SCAN+rVV10 relaxation, 2 runs (spin-polarised, 2 steps): 22 min (16 atoms, 8×8×8 k-mesh) and 40 min (32 atoms, 256 k-points) on 16 vCPUs (Intel Xeon).", "Our DFT code, r²SCAN+rVV10 single point with band energies (32 atoms, 256 k-points, bands at 35 k-points, spin-polarised): 21 min on 16 vCPUs (Intel Xeon).", "Our DFT code, r²SCAN+rVV10 single point with density of states (32 atoms, 25 k-points, 200-point k-mesh for the density of states, spin-polarised): 72 s on 16 vCPUs (Intel Xeon).", "Our DFT code, r²SCAN+rVV10+SOC single point with density of states (32 atoms, 25 k-points, 200-point k-mesh for the density of states): 70 min on 16 vCPUs (Intel Xeon).", "Together these used 60 vCPU-hours."]}}